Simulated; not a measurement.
{"property": "adsorption energy", "adsorbate": "EtCOOH", "adsorbate_name": "propionic acid", "adsorbate_formula": "C3H6O2", "surface": "bare Cu(111)", "series": ["Adsorption of the carboxylic acids, RCOOH, on bare Cu(111), changing the group R", "Adsorption of ethyl compounds, EtX, on bare Cu(111), changing the head group X", "Adsorption of EtCOOH on the close-packed faces of bare metals, changing the metal", "Adsorption of EtCOOH on the metals, nitrides and oxides that meet in selective deposition, changing the surface"], "definition": "The energy of the slab with one adsorbate, less those of the relaxed clean slab and the free adsorbate, so that a negative one means binding. It has no zero-point, thermal or spin–orbit term.", "method": "Plane-wave PAW DFT, with a dipole correction and Gaussian smearing of 0.2 eV, extrapolated to none. r²SCAN+rVV10 relaxed the slabs at a cutoff of 570 eV with a shifted 2×2 mesh, and their energies are single points with a shifted 4×4 mesh. rev-vdW-DF2 and vdW-DF2 each relaxed the lowest structure and its references again, with no search of its own (so a looser form may be lower in it) and with the slab scaled to its own lattice, at 510 eV (570 for vdW-DF2). The free adsorbate is in a box, at Γ with 0.01 eV of smearing, relaxed from a conformer that the learned potential OrbMol chose. The DFT code's cutoffs are the middle of a smooth edge, and its single points have its search for lower electronic states. The slab's runs have no spin.", "slab": "The slab was cut from the bulk crystal, with 4 atomic layers. The lowest 2 are held at the bulk's places. Its cell has 64 Cu, and one adsorbate on one side, which is 1.14 per nm².", "search": "The learned potential PET-MAD with D3 and another learned potential proposed poses from 240 starts and 48 further moves. DFT took a few steps in 10 trials, and went on to relax 4. The search was for the whole molecule, and didn't look for its reactions, whose products may lie much lower. Starts were put in contact, so a barrier may lie between the gas and a structure here.", "known_errors": "Against 16 measured energies of NH₃ and small organic molecules on Cu, Ag, Au and Pt, r²SCAN+rVV10 failed our check. It missed them by 0.22 eV on average (31% of their mean), always binding too strongly, and changes between like cases by 0.22 eV (42%). The other methods' errors in the energies were 11% in rev-vdW-DF2, 34% in vdW-DF2 and 55% in RPBE (4 cases). Against the RPA on its own structures, on Cu, Ru, Mo and TiN, r²SCAN+rVV10 bound molecules more strongly by 0.42 eV on average (44%, in 38 cases), and atoms and radicals by 0.45 eV (12%, in 17). rev-vdW-DF2 did so by 21% and 13%. In 70 random cases, two searches that were at least as thorough as this one differed by over 0.05 eV in five (by up to 1.2 eV, or about 50%), and in a sixth only one of them found a minimum with the molecule whole. So a lower structure is missed in a few per cent or more. In 25 cases, 1.3 to 2 times the area moved the energy by 0.02 eV on average (1%), and 0.19 at most. On ten metallic faces two more held layers moved CO's and O's energies by 0.06 eV on average (2%), and by 0.13 at most.", "adsorption_energy_eV": {"r²SCAN+rVV10": -0.72, "rev-vdW-DF2": -0.54, "vdW-DF2": -0.38}, "agreement": "The 3 functionals agree on the sign. They span 0.34 eV, or 47% of r²SCAN+rVV10's value.", "log10_of_the_desorption_rate_per_s": {"about": "Only an estimate, which takes the binding energy for the barrier. Its prefactor of 1e16 per second is assumed, and could be off by two or three powers of ten. Each 0.1 eV of error in the energy is about another, and r²SCAN+rVV10 mostly binds too strongly, so the true rate is probably higher, and may lie outside the range. A reaction may come first.", "150 °C": {"r²SCAN+rVV10": 7, "range_over_the_functionals": [7, 11]}, "300 °C": {"r²SCAN+rVV10": 10, "range_over_the_functionals": [10, 13]}}, "in_r²SCAN+rVV10": {"geometry": {"about": "A bond here is a distance within 0.4 Å of the sum of two covalent radii, or 0.3 Å with H.", "binding": "1 of its O is bonded to 1 Cu of the surface.", "bonds_to_the_surface": {"adsorbate O (which had bonds to 1 C) to surface Cu": {"ang": [2.06], "bond_index_ICOBI": [0.13]}}, "height_of_its_lowest_O_over_the_outermost_Cu_ang": 2.14, "its_most_changed_bonds_free_and_adsorbed_ang": {"C–O": [[1.356, 1.318], [1.204, 1.228]], "O–H": [[0.968, 0.993]]}, "largest_move_in_the_slab_but_for_H_ang": {"Cu": 0.11}, "shortest_distance_to_its_periodic_images_ang": 6.55}, "parts_of_the_energy_eV": {"straining_the_slab": 0.05, "straining_the_adsorbate": 0.08, "joining_the_two_in_those_shapes": -0.85}, "rVV10's_term_within_the_whole_eV": -0.29, "bader_charges_e": {"net_on_the_adsorbate's_atoms": -0.03, "at_its_closest_bonds_before_and_after": {"adsorbate O (which had bonds to 1 C)": [-1.23, -1.25], "surface Cu": [-0.03, 0.19]}}, "dipole_of_the_free_adsorbate_debye": 1.65, "work_function_clean_and_covered_eV": [4.93, 3.83], "d_band_centre_of_the_clean_site_from_the_fermi_level_eV": {"Cu": -2.61}, "structure": {"about": "In Å, from the slab's nearest atom, with z along the outward normal.", "cell_ang": [[10.07, 0.0, 0.0], [-5.035, 8.721, 0.0], [0.0, 0.0, 27.0]], "adsorbate": ["C 0.01 -1.61 4.48", "C 0.01 -0.09 4.41", "C 0.00 0.42 3.00", "O 0.00 -0.33 2.03", "O 0.01 1.74 2.92", "H 0.01 -1.94 5.52", "H -0.87 -2.03 3.99", "H 0.89 -2.02 3.99", "H -0.86 0.34 4.91", "H 0.88 0.34 4.91", "H 0.00 2.02 1.97"], "nearest_atoms_of_the_slab": ["Cu 0.00 0.00 0.00", "Cu 1.26 2.19 -0.13", "Cu -1.27 2.19 -0.13", "Cu 0.00 4.35 -0.10", "Cu -1.28 -2.21 -0.13", "Cu 1.28 -2.21 -0.13", "Cu -2.54 -0.01 -0.13", "Cu 2.54 -0.01 -0.13", "Cu 2.52 4.35 -0.10", "Cu -2.52 4.34 -0.11"]}}, "as_the_other_functionals_relaxed_it": {"rev-vdW-DF2": {"lattice_longer_by_percent": 1.3, "bond_from_its_O_to_Cu_ang": 2.1}, "vdW-DF2": {"lattice_longer_by_percent": 5.4, "bond_from_its_O_to_Cu_ang": 2.29}}, "orbital_levels_from_the_vacuum_eV": {"about": "An empty level within 1.2 eV of the vacuum is left out.", "r²SCAN+rVV10": {"free_adsorbate": {"highest_filled": -6.78}}}, "runs_below": "They are those on the slab with its adsorbate, and any that ran out of memory. The references' had like inputs, and are left out with their warnings. The first steps were stopped after six on purpose, which the DFT code can call a failure.", "run_times": ["relaxations with a learned potential, and not DFT (75 atoms): 40 s on one shared H100.", "search for poses with the learned potential PET-MAD-S 1.6.0 and D3 (75 atoms): 910 s on 16 vCPUs (Intel Xeon).", "r²SCAN+rVV10 first steps from several poses in the DFT code, 3 runs (75 atoms): 319 to 658 s each on 8 vCPUs (AMD EPYC).", "r²SCAN+rVV10 relaxation, 4 runs (75 atoms): 61 to 770 s each on 8 vCPUs (AMD EPYC, Intel Xeon).", "r²SCAN+rVV10 single point, 2 runs (75 atoms): 238 to 550 s each on 16 vCPUs (AMD EPYC).", "rev-vdW-DF2 relaxation (75 atoms): 292 s on 8 vCPUs (AMD EPYC).", "rev-vdW-DF2 single point (75 atoms): 67 s on 16 vCPUs (AMD EPYC).", "vdW-DF2 relaxation (75 atoms): 450 s on 8 vCPUs (AMD EPYC).", "vdW-DF2 single point (75 atoms): 103 s on 16 vCPUs (AMD EPYC)."]}